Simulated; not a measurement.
{"formula": "Pt2CoGe", "space_group": "Fmmm", "property": "orbital make-up of the electronic states", "method": {"name": "r²SCAN, with Löwdin's projections of the states", "program": "our DFT code", "known_error": "In our tests on 61 crystals, our DFT code and VASP agreed within 0.05 eV on a centre and 1 point on a share nine times in ten, but another choice of orbitals often changes a share by 10 to 60% of itself, and typically moves a centre by 0.1 eV, or by 0.3 for an early metal's d and 0.7 for a metal's p."}, "notes": ["Our DFT code projects the states on free atoms' orbitals, made orthogonal by Löwdin's method, and our own script averages over energy, so counts and shares are approximate.", "A shell's centre is the mean energy of the middle 80% of its filled states, over all its element's atoms, and its marks are the means around their 10% and 90% points. Its count includes its share of the bonds, so a formally empty shell has one too.", "Energies are from the Fermi level, and states are counted down to −12 eV, or −17 for Ge 4s and Ge 4p. A shell may have gaps between its marks, so its centre is a mean and needn't be a level. Weight in a distant band can pull a mark far out, and the centre too.", "Densities of states are of both spins, and are converged to about 5%, except beside narrow peaks and in dips. Those at the Fermi level are averaged over about 0.1 eV, so beside a steep edge they take in its tail.", "The rest of the states lies in shells that aren't named, such as most elements' outer s, or in no orbital, as between the atoms. Most metals' empty p shells aren't projected on, so their neighbours' counts and shares take in part of that weight.", "These states are calculated without spin–orbit coupling, which would split Pt 5d.", "The remaining notes are on the crystal's structure and ground state.", "r²SCAN puts the magnetic metals Cr, Fe and Co too low in energy beside many of their compounds, so one that has been made can seem unstable, most of all where that element is among its competing phases.", "r²SCAN can give a metal moments that are too large, or that the real one lacks, and can choose the wrong order."], "structure": {"cell": {"a": 7.477, "b": 7.57, "c": 7.973}, "sites": [["Pt", "8f", 0.25, 0.25, 0.25], ["Pt", "8g", 0.1943, 0, 0], ["Co", "8h", 0, 0.3076, 0], ["Ge", "8i", 0, 0, 0.2589]], "relaxed_in": "r²SCAN", "starting_structure": "a calculated one from the Alexandria database"}, "values": {"filled_shells": {"Pt 5d": {"electrons_per_atom": 9.0, "centre_eV": -4.03, "lower_mark_eV": -6.5, "upper_mark_eV": -1.7}, "Co 3d": {"electrons_per_atom": 7.8, "centre_eV": -2.44, "lower_mark_eV": -4.8, "upper_mark_eV": -0.8}, "Ge 4s": {"electrons_per_atom": 1.5, "centre_eV": -9.95, "lower_mark_eV": -12.0, "upper_mark_eV": -2.5}, "Ge 4p": {"electrons_per_atom": 2.8, "centre_eV": -5.46, "lower_mark_eV": -7.9, "upper_mark_eV": -1.8}}, "states_at_the_fermi_level_per_eV_per_atom": 0.22, "mean_states_per_eV_per_atom_in_ranges_from_the_fermi_level": {"−1.5 to 0 eV": 0.69, "−0.3 to 0 eV": 0.33, "0 to 0.3 eV": 0.41, "0 to 1.5 eV": 0.57}, "shares_at_the_fermi_level_percent": {"Co 3d": 53, "Pt 5d": 27, "Ge 4p": 9, "Ge 4s": 2, "the rest": 10}, "states_at_the_fermi_level_per_eV_per_atom_of_its_element": {"Pt 5d": 0.12, "Co 3d": 0.47, "Ge 4s": 0.018, "Ge 4p": 0.078}}, "ground_state": {"method": "r²SCAN", "program": "our DFT code", "energy_above_hull_meV_per_atom": 90, "magnetic_order": "antiferromagnetic"}, "notes_on_the_results": {"notes": ["Within 1.5 eV of the Fermi level the density of states, per eV and atom and averaged over about 0.1 eV, is highest (1.22) at −1.15 eV. Within 1.5 eV of the Fermi level it is lowest (0.20) at −0.05 eV."]}, "run_times": {"this_property": ["Our DFT code, r²SCAN single point with density of states (16 atoms, 245 k-points, 1,296-point k-mesh for the density of states, spin-polarised): 6.9 min on 16 vCPUs (AMD EPYC)."]}}